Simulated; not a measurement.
{"formula": "V2SiO4", "space_group": "Fd-3m", "property": "quasiparticle band gap", "method": {"name": "G₀W₀ from r²SCAN, without phonons or spin–orbit coupling, but for the values that name the coupling", "program": "VASP 6.6.1", "known_error": "In our tests on 16 magnetic insulators of 3d metals, G₀W₀ from r²SCAN missed the measured gap, mostly an optical one, by 0.35 eV on average and by 1.1 at worst, and was usually too narrow."}, "notes": ["The d orbitals of V are filled as in the ground state, but neither r²SCAN nor G₀W₀ has a U.", "Whether the gap is direct is judged in the zone of the magnetic cell, which is twice as large as the crystal's primitive cell and folds its bands.", "VASP gives the quasiparticle levels, in the ground state's magnetic order, and our own scripts extrapolate them in k-points and basis and interpolate them between k-points.", "The remaining notes are on the crystal's structure and ground state.", "r²SCAN+U can choose the wrong magnetic order, or give one to a crystal that really has none."], "caution": "Some of these results are doubtful; see the notes after them.", "structure": {"origin_choice": 2, "cell": {"a": 8.24}, "sites": [["V", "16c", 0, 0, 0], ["Si", "8b", 0.375, 0.375, 0.375], ["O", "32e", 0.2596, 0.2596, 0.2596]], "relaxed_in": "r²SCAN+U (U = 1 eV on V)", "starting_structure": "a calculated one from the Materials Project"}, "values": {"band_gap_eV": 2.38, "gap_type": "direct, or nearly so", "least_direct_gap_eV": 2.38, "numerical_error_eV": 0.16, "band_gap_with_spin_orbit_eV": 2.38, "band_gap_in_r²SCAN_eV": 1.56, "quasiparticle_weight_at_valence_top": 0.69, "quasiparticle_weight_at_conduction_bottom": 0.73}, "ground_state": {"method": "r²SCAN+U", "program": "our DFT code", "energy_above_hull_meV_per_atom": 0, "band_gap_eV": 2.41, "magnetic_order": "antiferromagnetic"}, "notes_on_the_results": {"notes": ["Other k-points, in another valley or along a flat band, lie so near an edge in energy that whether the gap is direct is too close to tell.", "By their charge within the atoms' spheres, the states at the top are 83% V d, and those at the bottom 55% V d. In these runs r²SCAN's own gap is 1.56 eV. The electrons' permittivity ε∞, in the RPA on r²SCAN's orbitals, is 5.3 on the finest mesh, and 6.1 on the one before. The quasiparticles' weights Z are 0.69 at the top and 0.73 at the bottom.", "Convergence: meshes of 2 and 8 k-points, with the screening and the empty bands cut off at 100 eV, put the two edge states 2.42 eV apart. Extrapolating the mesh changes that by 0.00 eV, and extrapolating the basis by −0.04 eV. These steps are numerical, and only their sum is G₀W₀'s gap. The basis's effect was found by G₀W₀ from r²SCAN+U on a coarse mesh, in the chemical cell with parallel spins, with cutoffs of up to 390 eV, and carried to these states by a fit on their orbitals. The gap's numerical error is about ±0.16 eV, mostly from the basis.", "With spin–orbit coupling and the spins along c, the gap is 2.38 eV. The shifts are those of like states in PBEsol+U, at the edges' k-points and others near them in energy. They are found in a fixed potential, so any reordering of the d orbitals is left out. Self-consistent r²SCAN+U was tried first, but didn't finish, or didn't reach this state or find its like levels.", "The remaining notes are on the crystal's structure and ground state.", "The crystal's relaxation began in space group Imma with 14 atoms in the primitive cell, and ended within 0.03 Å of the higher symmetry of space group Fd-3m.", "In its magnetic order, a distortion shifts atoms by up to 0.04 Å, which is averaged out in the structure that is given."]}, "run_times": {"this_property": ["VASP, G₀W₀@r²SCAN quasiparticle energies with ground states in r²SCAN+U and r²SCAN (28 atoms, 2 k-points, 736 bands, 100 eV screening cutoff, spin-polarised): 10 min on 16 vCPUs (AMD EPYC).", "VASP, G₀W₀@r²SCAN quasiparticle energies with ground states in r²SCAN+U and r²SCAN (28 atoms, 2×2×2 k-mesh, 736 bands, 100 eV screening cutoff, spin-polarised): 22 min on 32 vCPUs (AMD EPYC).", "VASP, ground state for G₀W₀, unfinished (14 atoms, 4 k-points): 60 s on 16 vCPUs (AMD EPYC).", "VASP, G₀W₀@r²SCAN+U quasiparticle energies with their ground state (14 atoms, 4 k-points, 368 bands, 100 eV screening cutoff, spin-polarised): 2.6 min on 16 vCPUs (AMD EPYC).", "VASP, G₀W₀@r²SCAN+U quasiparticle energies with their ground state, 2 runs (14 atoms, 4 k-points, spin-polarised): 11 min (1,376 bands, 260 eV screening cutoff) and 54 min (2,496 bands, 390 eV screening cutoff) on 32 vCPUs (AMD EPYC).", "VASP, r²SCAN+U band energies with and without spin–orbit coupling, including their ground state, with its SCF unconverged (28 atoms, 2 k-points, spin-polarised): 66 min on 16 vCPUs (AMD EPYC).", "VASP, PBEsol+U band energies with and without spin–orbit coupling, including ground states in r²SCAN+U and PBEsol+U (28 atoms, 2 k-points, spin-polarised): 5.5 min on 16 vCPUs (Intel Xeon).", "Together these used 69 vCPU-hours."]}}